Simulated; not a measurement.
{"series": "Capture at the (+3/+2) level of H_i in monoclinic HfO₂, alone and with a neighbouring defect", "what_changes": "the neighbour", "about": "These values are gathered from the members' own records, and the series may have further members that aren't given here. A pair of members is compared in the methods that have both. The methods disagree on it if two put it in opposite orders, each by more than any stated margin, and it's otherwise too close to tell if one is within that margin. Signs are counted likewise. A percentage is null where the mean size is within the margin. Agreement between methods doesn't show that they're right.", "quantities": [{"quantity": "the level above the valence band, in eV", "methods_and_checks": ["DFT, in supercells of 120 to 224 sites, with the screened hybrid HSE06, r²SCAN with 1/ε∞ of exact exchange (DD-r²SCAN), the middle-range hybrid HISS and plain r²SCAN. Each has its own band edges and its own curves, along the line between the two charges' minima. A small v is a vacancy. HSE06's levels passed their lab check, missing 55 measured ones, mostly in Si, Ge and GaN, by 0.13 eV on average (10% of the gap), while HISS's and r²SCAN's failed it. HSE06's differences within a host missed by 0.14 eV, nearly their own mean size, its only three in oxides were about 0.4 eV too shallow, and no gate oxide or silicon nitride was checked."], "members": [{"member": "v_O–H_i", "note": "It lies on site 2 of O's 2 kinds (3 Hf at a mean 2.08 Å in the crystal). +2 is never the stable charge. Its own record has further notes.", "HSE06": 3.54, "DD-r²SCAN": 3.95, "HISS": 4.14, "r²SCAN": 2.74}, {"member": "H_i–N_i", "note": "Its own record has further notes.", "HSE06": 1.83, "DD-r²SCAN": 2.31, "HISS": 2.44, "r²SCAN": 1.01}, {"member": "S_O–H_i", "note": "It lies on site 2 of O's 2 kinds (3 Hf at a mean 2.08 Å in the crystal). +2 is never the stable charge. Its own record has further notes. In S_O–H_i(+3), S has left its site. In S_O–H_i(+2), S has left its site.", "HSE06": 2.33, "DD-r²SCAN": 2.68, "HISS": 2.95, "r²SCAN": 1.39}, {"member": "W_Hf–H_i", "note": "Its own record has further notes.", "HSE06": 2.62, "DD-r²SCAN": 2.94, "HISS": 2.95, "r²SCAN": 2.03}], "agreement": {"margin": 0.03, "all methods": {"on_each_member's_sign": {"agree": 4, "disagree": 0}, "on_each_pair's_order": {"agree": 5, "disagree": 0, "too_close_to_tell": 1}}, "DD-r²SCAN against HSE06": {"on_each_member's_sign": {"agree": 4, "disagree": 0}, "on_each_pair's_order": {"agree": 6, "disagree": 0}, "mean_difference": 0.39, "mean_absolute_difference_as_percent_of_the_mean_size": 15.1, "mean_absolute_difference_in_changes_between_members_as_percent_of_their_mean_size": 10.0}, "HISS against HSE06": {"on_each_member's_sign": {"agree": 4, "disagree": 0}, "on_each_pair's_order": {"agree": 5, "disagree": 0, "too_close_to_tell": 1}, "mean_difference": 0.54, "mean_absolute_difference_as_percent_of_the_mean_size": 20.9, "mean_absolute_difference_in_changes_between_members_as_percent_of_their_mean_size": 16.2}, "r²SCAN against HSE06": {"on_each_member's_sign": {"agree": 4, "disagree": 0}, "on_each_pair's_order": {"agree": 6, "disagree": 0}, "mean_difference": -0.788, "mean_absolute_difference_as_percent_of_the_mean_size": 30.5, "mean_absolute_difference_in_changes_between_members_as_percent_of_their_mean_size": 19.7}}}, {"quantity": "the mean of the two charges' relaxation energies, in eV", "methods_and_checks": ["DFT, in supercells of 120 to 224 sites, with the screened hybrid HSE06, r²SCAN with 1/ε∞ of exact exchange (DD-r²SCAN), the middle-range hybrid HISS and plain r²SCAN. Each has its own band edges and its own curves, along the line between the two charges' minima. A small v is a vacancy. These missed their lab check: 20 in HSE06, mostly in GaN, were too large by 0.17 eV on average (53% of their mean), as an offset and not a factor, though changes within a host were good to 28%."], "members": [{"member": "v_O–H_i", "note": "It lies on site 2 of O's 2 kinds (3 Hf at a mean 2.08 Å in the crystal). +2 is never the stable charge. Its own record has further notes.", "DD-r²SCAN": 1.31, "HISS": 1.35, "r²SCAN": 1.19}, {"member": "H_i–N_i", "note": "Its own record has further notes. r²SCAN's rests on an extended curve.", "HSE06": 1.94, "DD-r²SCAN": 2.01, "HISS": 2.06, "r²SCAN": 1.83}, {"member": "S_O–H_i", "note": "It lies on site 2 of O's 2 kinds (3 Hf at a mean 2.08 Å in the crystal). +2 is never the stable charge. Its own record has further notes. In S_O–H_i(+3), S has left its site. In S_O–H_i(+2), S has left its site.", "HSE06": 2.36, "DD-r²SCAN": 2.46, "HISS": 2.61, "r²SCAN": 2.13}, {"member": "W_Hf–H_i", "note": "Its own record has further notes.", "HSE06": 0.92, "DD-r²SCAN": 0.96, "HISS": 1.0, "r²SCAN": 0.84}]}, {"quantity": "the classical barrier to capturing an electron, in eV, where the level is in the gap and the curves give one under 2.5", "methods_and_checks": ["DFT, in supercells of 120 to 224 sites, with the screened hybrid HSE06, r²SCAN with 1/ε∞ of exact exchange (DD-r²SCAN), the middle-range hybrid HISS and plain r²SCAN. Each has its own band edges and its own curves, along the line between the two charges' minima. A small v is a vacancy. These missed their lab check: half of 16 in HSE06 were 0.12 to 2.3 eV where the measured activation energy is under 0.09, so a high one doesn't show that the real capture is slow."], "members": [{"member": "v_O–H_i", "note": "It lies on site 2 of O's 2 kinds (3 Hf at a mean 2.08 Å in the crystal). +2 is never the stable charge. Its own record has further notes. DD-r²SCAN's, HISS's and r²SCAN's rest on an extended curve."}, {"member": "H_i–N_i", "note": "Its own record has further notes. HSE06's is not found, as the level stops moving."}, {"member": "S_O–H_i", "note": "It lies on site 2 of O's 2 kinds (3 Hf at a mean 2.08 Å in the crystal). +2 is never the stable charge. Its own record has further notes. In S_O–H_i(+3), S has left its site. In S_O–H_i(+2), S has left its site. HSE06's is 0.2 to 0.4, by where the extension begins. r²SCAN's rests on an extended curve. In HSE06 the range of the electron's barrier includes an extension from a point at which two orbitals seem to mix, which tends to be too high."}, {"member": "W_Hf–H_i", "note": "Its own record has further notes. HSE06's and DD-r²SCAN's rest on an extended curve."}]}, {"quantity": "the classical barrier to capturing a hole, in eV, where the level is in the gap and the curves give one under 2.5", "methods_and_checks": ["DFT, in supercells of 120 to 224 sites, with the screened hybrid HSE06, r²SCAN with 1/ε∞ of exact exchange (DD-r²SCAN), the middle-range hybrid HISS and plain r²SCAN. Each has its own band edges and its own curves, along the line between the two charges' minima. A small v is a vacancy. These missed their lab check: half of 16 in HSE06 were 0.12 to 2.3 eV where the measured activation energy is under 0.09, so a high one doesn't show that the real capture is slow."], "members": [{"member": "v_O–H_i", "note": "It lies on site 2 of O's 2 kinds (3 Hf at a mean 2.08 Å in the crystal). +2 is never the stable charge. Its own record has further notes."}, {"member": "H_i–N_i", "note": "Its own record has further notes. r²SCAN's rests on an extended curve.", "HSE06": 0.0, "DD-r²SCAN": 0.03, "HISS": 0.03, "r²SCAN": 0.09}, {"member": "S_O–H_i", "note": "It lies on site 2 of O's 2 kinds (3 Hf at a mean 2.08 Å in the crystal). +2 is never the stable charge. Its own record has further notes. In S_O–H_i(+3), S has left its site. In S_O–H_i(+2), S has left its site.", "HSE06": 0.0, "DD-r²SCAN": 0.0, "HISS": 0.0}, {"member": "W_Hf–H_i", "note": "Its own record has further notes."}]}]}